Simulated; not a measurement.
{"formula": "ScHf2Ge2", "space_group": "P4/mbm", "property": "magnetic ground state among collinear orders", "method": {"name": "r²SCAN", "program": "dft", "known_error": "On metals with no moment on V to Ni or in an f shell in our tests, it told rightly whether a magnet has a net moment or is an antiferromagnet in 4 of 7, gave moments to 7 of 18 that have no magnetic order, and made weak magnets' moments several times too large. Its competing phases and elements may have used any of our builds. Put on one zero, their energies agreed within 0.13 meV per atom in nine of ten, but about one magnetic run in fifty ended in another state."}, "notes": ["The moments are spins alone, and a site's is that within a sphere whose radius is about 0.4 of its atom's shortest bond.", "The values with spin–orbit coupling rest on a further run, with no atom moved and the spins started along c. All the others leave it out.", "The polarisation is averaged over about 0.1 eV."], "caution": "Some of these results are doubtful; see the notes after them.", "values": {"magnetic_order": "ferromagnetic", "kind_of_order_is_decided_in_this_method": false, "net_moment_μB_per_formula_unit": 0.74, "magnetisation_T": 0.09, "site_moments_μB": {"Sc": 0.17, "Hf": 0.11}, "spin_polarisation_at_fermi_level_percent": 3, "with_spin_orbit": {"sizes_of_spin_moments_μB": {"Sc": 0.0}, "net_spin_moment_μB_per_formula_unit": 0.0}, "without_it_on_the_same_k_points": {"sizes_of_spin_moments_μB": {"Sc": 0.15}, "net_spin_moment_μB_per_formula_unit": 0.7}, "list_of_orders": [{"order": "parallel spins", "energy_meV_per_magnetic_atom": 0}, {"order": "no moments", "energy_meV_per_magnetic_atom": 4.0}]}, "structure": {"cell": {"a": 7.131, "c": 3.742}, "sites": [["Sc", "2a", 0, 0, 0], ["Hf", "4h", 0.1661, 0.6661, 0.5], ["Ge", "4g", 0.3668, 0.8668, 0]], "relaxed_in": "r²SCAN", "starting_structure": "a calculated one from the Alexandria database"}, "ground_state": {"method": "r²SCAN", "program": "dft", "energy_above_hull_meV_per_atom": 73}, "notes_on_the_results": {"notes": ["By their coarse meshes of k-points, the list's energies can be several meV off.", "The magnetic order is undecided, since the lowest states are too close to rank with confidence. One of them has no moments, and the values are for another. DFT often gives a metal weak moments that the real one lacks, so this one's may not be real.", "No state is clearly lower than this one, of those found from nine collinear starts. The list's distances and energies, per Sc or Hf atom, are from rougher runs with fewer k-points, on the structure relaxed from parallel spins. With the full k-points, and relaxed only where that promised a gain, the best other state lies 3.7 meV per Sc or Hf atom higher. One rougher run, whose opposed spins are slight within the atomic spheres, ended 3.0 meV per Sc or Hf atom above parallel spins, and isn't counted among the other states.", "Its states at the Fermi level have no value with spin–orbit coupling, since the ground state and the further runs with it and without it don't all have the same net moment, which may or may not be the coupling's doing.", "The moments vanish in a run with spin–orbit coupling, so the magnetic order that is given may exist only without it."]}}